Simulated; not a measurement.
{"formula": "Fe3Ni2", "space_group": "Immm", "property": "surface energy and work function", "of": {"face": "(0 1 1)", "termination": "Ni, with Fe at 0.66 Å beneath it as cut"}, "method": {"name": "r²SCAN on a slab", "program": "dft", "known_error": "In our r²SCAN tests on four faces of Fe and Ni, work functions were 0.25 to 1.0 eV too low, and Fe's mean surface energy matched measurement; other magnets' are untested."}, "notes": ["The slab was started in the crystal's magnetic order, and no other was tried at the face.", "The surface stress is rough: in our test on one face of a metal, it went from 0.8 to 1.9 N/m with the mesh and the thickness.", "The moments are sizes, for each element's outermost atoms, however deep those lie. Each is within a sphere whose radius is about 0.4 of its atom's shortest bond, so a change in that bond at the face changes the value by that alone.", "The cut breaks 45.6 Fe–Ni (2.48 to 2.50 Å), 11.4 Fe–Fe (2.51 Å) and 5.7 Ni–Ni (2.60 Å) bonds per nm², for the two new faces together.", "The slab is bare and stoichiometric. A learned potential (PET-OMat) chose its cut and starting positions, from which r²SCAN relaxed it. A reconstruction may have been missed, and no other thickness was tried.", "The remaining notes are on the crystal's structure and ground state.", "r²SCAN puts the magnetic metals Cr, Fe and Co too low in energy beside many of their compounds, so one that has been made can seem unstable, most of all where that element is among its competing phases.", "r²SCAN can give a metal moments that are too large, or that the real one lacks, and can choose the wrong order."], "caution": "The crystal's structure or ground state is in some doubt; see the notes after the results.", "values": {"surface_energy_J_per_m2": 2.58, "work_function_eV": 4.37, "tensile_surface_stress_averaged_over_directions_N_per_m": 2.5, "outer_atoms_move_out_from_slab_middle_A": {"Ni": -0.1}, "moment_within_spheres_of_topmost_atoms_μB": {"Ni": 0.88, "Fe": 3.14}, "their_moment_within_spheres_in_the_crystal_μB": {"Ni": 0.84, "Fe": 2.95}}, "structure": {"cell": {"a": 2.568, "b": 3.358, "c": 13.245}, "sites": [["Fe", "2a", 0, 0, 0], ["Fe", "4i", 0, 0, 0.1987], ["Ni", "4i", 0, 0, 0.4018]], "relaxed_in": "r²SCAN", "starting_structure": "a calculated one from the Alexandria database", "slab": {"atoms": 20, "thickness_A": 13.0, "surface_cell": {"a": 2.57, "b": 6.95, "gamma": 79.4}}}, "ground_state": {"method": "r²SCAN", "program": "dft", "energy_above_hull_meV_per_atom": 37, "magnetic_order": "ferromagnetic"}, "notes_on_the_results": {"notes": ["Another cut of this face gives 2.61 J/m².", "The remaining notes are on the crystal's structure and ground state.", "Another structure of this formula, one from the Materials Project in space group P4/mmm, lies 18 meV per atom below the crystal."]}, "run_times": {"this_property": ["The learned potential PET-OMat, first guess at the structure, which DFT may not use (5 atoms): 15 s on 4 vCPUs (Intel Xeon).", "The learned potential PET-OMat, screening and relaxations of candidate slabs, 3 runs (at most 96 atoms): from 15 s (1 face) to 58 s (13 faces) on 16 vCPUs (AMD EPYC), summing to 94 s.", "r²SCAN relaxation in a fixed cell, 4 runs (spin-polarised, cell with vacuum): from 19 s (10 atoms, 165 k-points, 5 steps) to 4.7 min (30 atoms, 60 k-points, 7 steps) on 16 vCPUs (Intel Xeon), summing to 10 min.", "r²SCAN single point, 8 runs (spin-polarised): from 25 s (10 atoms, 374 k-points, cell with vacuum) to 4.0 min (40 atoms, 88 k-points, cell with vacuum) on 16 vCPUs (Intel Xeon), summing to 13 min.", "Together these used 6.6 vCPU-hours.", "These runs were for 4 cuts of its faces together."]}}